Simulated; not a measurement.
{"formula": "La3FeO6", "space_group": "Cmc2_1", "property": "magnetic ordering temperature, exchange couplings and magnons", "method": {"name": "r²SCAN+U (U = 2.5 eV on Fe) fit to collinear orders' energies, with a classical Monte Carlo", "program": "The DFT code and UppASD 6.0.2", "known_error": "On oxides and fluorides with a U it was mostly too low, and came within a quarter of the measured ordering temperature for 7 of 9 in our first test but only 1 of 11 in a second, where it gave 0.1 to 2 times the measured one, and it was far too high for a ferromagnetic iodide."}, "notes": ["The couplings are from the energies of collinear orders, with the relaxed crystal held. 15 runs were made, in cells of up to 40 atoms. The k-meshes have 16 to 32 points.", "The Curie–Weiss temperature is much rougher than an ordering temperature, and can have the wrong sign where couplings compete.", "A coupling's neighbours are the number of such pairs that an atom of its first site has, on average.", "With the same couplings, quantum spins S would have mean-field and Curie–Weiss temperatures (S + 1)/S times as large as these classical ones.", "With a U the couplings and magnons may still be too strong. Classical spins order too low, which can hide that in the temperature.", "The remaining notes are on the crystal's structure and ground state.", "In our tests on oxides, the gap in r²SCAN with a U missed measured ones by 0.5 eV on average, and was about as often too wide as too narrow.", "r²SCAN+U can choose the wrong magnetic order, or give one to a crystal that really has none."], "values": {"curie_temperature_K": 9.7, "mean_field_temperature_K": 15, "curie_weiss_temperature_K": 15, "model_keeps_the_order": true, "magnon_bandwidth_meV": 2.8, "spin_wave_stiffness_meV_Å2": 6.3, "exchange_stiffness_pJ_per_m": 0.08, "mean_spins_with_what_they_induce_μB": {"Fe": 5.0}, "chief_couplings": [{"pair": "Fe–Fe", "distance_Å": 5.36, "neighbours": 2, "J_meV": 1.15}, {"pair": "Fe–Fe", "distance_Å": 5.67, "neighbours": 4, "J_meV": 0.31}, {"pair": "Fe–Fe", "distance_Å": 5.71, "neighbours": 2, "J_meV": 0.14}, {"pair": "Fe–Fe", "distance_Å": 7.56, "neighbours": 4, "J_meV": 0.01}, {"pair": "Fe–Fe", "distance_Å": 7.83, "neighbours": 2, "J_meV": -0.01}]}, "structure": {"cell": {"a": 9.404, "b": 11.831, "c": 5.713}, "sites": [["La", "4a", 0, 0.1053, 0], ["La", "8b", 0.1937, 0.393, 0.0374], ["Fe", "4a", 0, 0.3083, 0.5729], ["O", "4a", 0, 0.2855, 0.2449], ["O", "4a", 0, 0.455, 0.7058], ["O", "8b", 0.1521, 0.2397, 0.7397], ["O", "8b", 0.1594, 0.0116, 0.2713]], "relaxed_in": "r²SCAN+U (U = 2.5 eV on Fe)", "starting_structure": "a calculated one from the Materials Project"}, "ground_state": {"method": "r²SCAN+U", "program": "dft", "energy_above_hull_meV_per_atom": 10, "magnetic_order": "ferromagnetic"}, "notes_on_the_results": {"notes": ["They are fitted to E = −Σ J e·e over pairs of unit vectors, so a positive J favours parallel spins. There are 6 couplings, out to 9.4 Å, which take in those of longer bonds. Of the couplings, 1 is too small to tell from none, and taken as none. The fit misses the energies by 0.00 meV per spin, where those energies span 3.5 meV per spin.", "All of one atom's couplings add up to: Fe +3.86 meV.", "In the model this order is stable against every small turn, so no spiral, canting or other order lies lower.", "The magnons are from linear spin-wave theory without anisotropy. Their stiffness is the geometric mean of three principal values that run from 5.7 to 7.6 meV Å²."]}, "run_times": {"this_property": ["r²SCAN+U single point, 2 runs (20 atoms, 32 k-points, spin-polarised): 34 to 36 s each on 4 vCPUs (AMD EPYC).", "r²SCAN+U single point, 13 runs (40 atoms, spin-polarised): from 20 s (16 k-points) to 46 s (18 k-points) on 16 vCPUs (AMD EPYC), summing to 6.8 min.", "UppASD, classical Heisenberg Monte Carlo temperature scan with the model's ground state and spin waves (2 spins and 14 couplings per cell, supercells of some thousands of spins): 15 s on 16 vCPUs (AMD EPYC).", "Together these used 2.0 vCPU-hours."]}}